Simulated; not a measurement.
{"material": "amorphous SiO₂/largely crystalline HfO₂ with an oxide layer of 75% Ge and 25% Pm", "family": "dipole layers between amorphous silica and largely crystalline hafnia", "design": {"dopant": "Ge", "codopant": "Pm", "share": 25}, "added_cations_1e14_per_cm2": {"Ge": 5.44, "Pm": 1.81}, "method": "Learned potentials made this structure. NEP89 quenched the two films, and PET-MAD relaxed them, and then, with every mass set to 25 u, melted the middle of the stack at 5000 K, held it at 3200 K for 4.5 ps, cooled it to 1400 K in 9 ps and then to 100 K, and relaxed it. r²SCAN in our DFT code at 500 eV (PAW, Γ point, dipole correction) then relaxed it for up to 12 steps, towards 0.12 eV/Å. Atoms tagged 0 stayed where the potentials put them, and those tagged 2 moved as one body. The undoped stacks' and crystalline oxides' values were calculated beforehand in our DFT code, with the same PAW files. A threshold shift is the vacuum step of a blank, which is the same stack with a layer of HfO₂, less this stack's. The learned potential is poor for open 4f shells, so it melted La in place of Pm, and only the DFT relaxation tells the two apart. There Pm is trivalent, with its 4f electrons held in the core, so their levels are left out of the gap.", "check_against_measurements": "This method missed its check: for six elements, differences between mean shifts were 0.32 V off, where 0.25 was allowed and predicting no change gives 0.44. That supports a large change's direction, and not its size. The other quantities are unchecked. No measured shift was compared for Ge. No measured shift was compared for Pm.", "limits": "There is no silicon channel, gate metal or fixed charge, and the layer was put at the interface by hand. The potentials have no explicit long-range electrostatics. PET-MAD's energies favour large dipoles more than r²SCAN's do, so it probably exaggerates differences between layers. The slab's free faces can set its gap. The melt's height is fixed by an assumed volume for each oxide, which the added thickness mostly repeats.", "note": "This is one small glass. Its step scatters from glass to glass by 0.6 to 1.2 V, depending on the layer, so only the mean of many is a prediction. A state's shares are as our DFT code divides it among the atoms, and another division would give other shares.", "caution": "Some of these results are doubtful; see the notes after them.", "zero_of_the_shifts": "The blank only adds HfO₂ to HfO₂, which should shift nothing, yet its vacuum step lies 0.26 ± 0.05 V from that of the stack with no layer, for an unknown cause. So the zero of these shifts is unsure by about that much, and those from the blank were mostly more negative than the measured ones. This layer's mean shift is negative from the blank and positive from the stack with no layer, so the calculation doesn't show which way it moves a threshold.", "threshold_shift_of_all_cells_V": {"mean": -0.128, "standard_error": 0.075, "cells": 126, "mean_from_the_stack_with_no_layer": 0.147}, "r2SCAN": {"vacuum_step_hafnia_less_silica_eV": -0.849, "slab_gap_eV": 4.19, "highest_filled_state_shares": {"O": 0.95, "Si": 0.0, "Hf": 0.04, "Ge": 0.0, "Pm": 0.0}, "lowest_empty_state_shares": {"O": 0.61, "Si": 0.04, "Hf": 0.11, "Ge": 0.23, "Pm": 0.02}, "threshold_shift_V": 0.053, "largest_force_left_eV_per_angstrom": 0.146, "dopants": {"Ge": {"effective_coordination_number": 4.24, "oxygen_bond_angstrom": 1.778, "share_of_its_oxygens_on_Si": 0.33, "share_of_its_oxygens_on_Hf": 0.62}, "Pm": {"effective_coordination_number": 4.38, "oxygen_bond_angstrom": 2.358, "share_of_its_oxygens_on_Si": 0.22, "share_of_its_oxygens_on_Hf": 0.78}}, "Si_O_Si_bridges": 42, "oxygens_on_one_Si": 12, "O_O_bonds": 0}, "structure_from_the_learned_potentials": {"cell_angstrom": [10.5, 10.5, 29.0], "elements": "O Si O O Si O O O Si O O O Si Si O O Si O O Si Si Si O O O O O O O Si Si O O Si O Si Si O Si O O O O O O O Si O O Si O Si O Si O Si O O O Si O O O Si O O Si Si O O O O O O Hf O O Hf O Hf O Hf O O Hf O O O O O O Hf O O Hf Hf O O Hf O Hf O O O O O O Hf Hf Hf O Hf O Hf Hf O Hf O O O O Hf O O O Hf Hf O O Hf O O O Hf O O Hf O O O Hf O O O O O Ge O O O O O Ge O Pm O Ge O O Ge Ge Pm Ge O O O O", "tags": "11101001111001111000000001101101110011010000100011111010011010010000101122212222121121212211212111112211211111222112112211221221122212111222122111111111111111111111111", "positions_angstrom": [[0.057, 8.478, 12.73], [9.67, 9.667, 12.054], [5.965, 6.163, 9.22], [5.727, 4.44, 7.405], [3.169, 9.117, 10.332], [9.86, 3.636, 6.005], [4.069, 10.345, 7.744], [7.539, 8.102, 10.55], [0.964, 1.587, 11.879], [6.89, 3.881, 9.784], [3.708, 7.632, 14.06], [3.89, 1.062, 5.401], [5.192, 7.603, 6.189], [5.972, 1.276, 11.116], [0.852, 5.557, 10.46], [3.187, 5.851, 9.332], [1.685, 6.513, 9.396], [2.062, 2.992, 5.754], [9.553, 6.292, 6.163], [6.739, 4.906, 8.563], [4.602, 10.347, 6.199], [10.162, 10.208, 6.631], [0.714, 2.523, 7.941], [4.682, 3.587, 5.317], [3.867, 2.398, 7.66], [8.166, 9.587, 12.648], [2.314, 1.061, 12.564], [0.279, 1.008, 5.834], [8.897, 2.236, 9.207], [8.561, 8.712, 9.455], [3.622, 2.554, 6.04], [1.892, 8.118, 9.79], [4.292, 10.311, 14.527], [6.919, 8.903, 11.827], [6.201, 0.14, 6.366], [4.479, 6.776, 9.033], [0.485, 8.424, 14.316], [0.734, 1.402, 10.282], [4.22, 1.172, 8.686], [3.312, 0.23, 9.881], [7.399, 4.626, 5.429], [4.439, 8.884, 5.491], [8.222, 4.952, 7.876], [5.248, 6.187, 5.395], [5.52, 1.535, 9.559], [1.017, 6.368, 7.871], [5.783, 4.693, 5.812], [9.318, 7.638, 8.499], [10.373, 5.468, 12.893], [0.12, 4.587, 11.559], [3.087, 9.118, 11.955], [2.072, 3.107, 15.154], [10.242, 0.649, 12.531], [8.778, 4.847, 6.33], [5.998, 10.188, 11.413], [7.301, 9.563, 6.869], [8.658, 9.953, 6.09], [0.882, 3.215, 12.056], [5.047, 4.896, 12.716], [10.303, 7.266, 7.255], [4.933, 2.015, 12.11], [10.142, 0.188, 8.185], [4.367, 7.405, 7.56], [8.13, 3.052, 10.367], [7.586, 9.566, 8.472], [0.325, 8.695, 6.601], [10.347, 1.604, 8.953], [0.586, 2.57, 6.326], [9.175, 4.076, 11.029], [6.732, 8.081, 6.466], [9.607, 9.521, 10.437], [4.427, 8.127, 9.974], [8.626, 9.703, 21.668], [5.126, 6.98, 21.868], [1.627, 8.454, 23.253], [8.936, 3.485, 14.36], [3.368, 2.058, 23.677], [10.373, 0.618, 22.147], [5.12, 4.45, 21.671], [10.373, 5.866, 22.154], [7.446, 1.948, 11.349], [5.128, 8.453, 23.258], [3.222, 8.505, 19.584], [5.553, 8.122, 18.566], [6.874, 0.616, 22.155], [3.512, 5.706, 20.098], [6.872, 2.056, 23.682], [7.237, 4.062, 16.91], [10.376, 9.749, 23.62], [1.624, 6.979, 21.866], [6.396, 5.188, 15.056], [3.805, 6.934, 18.495], [1.623, 1.73, 21.861], [6.956, 3.087, 19.614], [8.62, 3.202, 23.258], [1.553, 9.618, 19.557], [1.293, 0.48, 17.945], [6.779, 5.578, 20.12], [4.935, 4.057, 16.398], [1.653, 9.569, 14.459], [1.621, 3.202, 23.255], [6.88, 9.749, 23.631], [3.808, 5.491, 15.434], [1.187, 2.824, 18.612], [3.376, 7.31, 23.677], [3.92, 10.461, 17.624], [5.131, 5.344, 17.924], [5.272, 4.128, 19.63], [7.252, 1.604, 18.118], [5.343, 6.529, 13.885], [10.373, 2.055, 23.678], [3.374, 5.867, 22.152], [8.625, 6.98, 21.867], [3.057, 1.771, 18.211], [1.745, 4.628, 19.45], [8.623, 1.733, 21.865], [7.476, 6.266, 16.457], [6.772, 0.332, 19.849], [3.378, 9.752, 23.629], [10.378, 7.307, 23.682], [1.059, 4.39, 15.234], [8.481, 4.637, 19.478], [5.132, 9.7, 21.672], [5.124, 1.729, 21.868], [8.339, 6.318, 18.232], [8.627, 8.453, 23.255], [6.873, 5.865, 22.156], [10.362, 5.278, 19.986], [2.176, 5.832, 17.949], [3.373, 0.616, 22.151], [6.864, 4.498, 23.632], [1.63, 9.701, 21.668], [0.118, 8.376, 19.293], [5.12, 3.204, 23.257], [3.332, 0.583, 19.982], [10.498, 0.557, 20.111], [5.002, 9.857, 19.331], [8.615, 4.452, 21.674], [6.878, 7.306, 23.683], [1.621, 4.451, 21.672], [4.994, 9.391, 16.193], [10.366, 4.498, 23.628], [3.369, 4.501, 23.629], [9.078, 0.393, 17.924], [3.413, 3.275, 19.544], [7.78, 1.686, 16.019], [2.958, 10.109, 13.386], [5.753, 2.836, 14.725], [1.132, 7.018, 14.877], [6.209, 7.806, 12.722], [3.401, 7.982, 16.687], [6.358, 10.338, 17.363], [2.801, 6.934, 15.384], [9.78, 8.902, 15.245], [8.514, 8.807, 19.287], [1.183, 1.8, 15.164], [10.384, 1.536, 18.65], [3.077, 3.058, 16.483], [9.106, 2.797, 18.562], [7.475, 3.259, 15.308], [4.729, 3.293, 13.253], [9.855, 0.602, 15.512], [10.058, 4.907, 14.51], [9.083, 6.026, 15.39], [6.187, 7.711, 15.703], [3.133, 3.235, 13.928], [5.188, 2.531, 17.836]]}, "structure_after_r2SCAN": {"cell_angstrom": [10.5, 10.5, 29.0], "elements": "O Si O O Si O O O Si O O O Si Si O O Si O O Si Si Si O O O O O O O Si Si O O Si O Si Si O Si O O O O O O O Si O O Si O Si O Si O Si O O O Si O O O Si O O Si Si O O O O O O Hf O O Hf O Hf O Hf O O Hf O O O O O O Hf O O Hf Hf O O Hf O Hf O O O O O O Hf Hf Hf O Hf O Hf Hf O Hf O O O O Hf O O O Hf Hf O O Hf O O O Hf O O Hf O O O Hf O O O O O Ge O O O O O Ge O Pm O Ge O O Ge Ge Pm Ge O O O O", "tags": "11101001111001111000000001101101110011010000100011111010011010010000101122212222121121212211212111112211211111222112112211221221122212111222122111111111111111111111111", "positions_angstrom": [[-0.041, 8.64, 12.758], [9.569, 9.776, 12.042], [5.97, 6.171, 9.215], [5.727, 4.44, 7.405], [3.14, 9.15, 10.28], [9.86, 3.636, 6.005], [4.069, 10.345, 7.744], [7.509, 8.144, 10.547], [0.891, 1.662, 11.879], [6.86, 3.867, 9.763], [3.447, 7.708, 13.816], [3.89, 1.062, 5.401], [5.192, 7.603, 6.189], [5.902, 1.362, 11.121], [0.835, 5.587, 10.422], [3.187, 5.856, 9.331], [1.689, 6.528, 9.38], [2.062, 2.992, 5.754], [9.553, 6.292, 6.163], [6.739, 4.906, 8.563], [4.602, 10.347, 6.199], [10.162, 10.208, 6.631], [0.714, 2.523, 7.941], [4.682, 3.587, 5.317], [3.867, 2.398, 7.66], [8.053, 9.693, 12.612], [2.22, 1.116, 12.565], [0.279, 1.008, 5.834], [8.885, 2.209, 9.232], [8.555, 8.719, 9.455], [3.622, 2.554, 6.04], [1.882, 8.139, 9.726], [4.267, 10.371, 14.426], [6.831, 8.985, 11.77], [6.201, 0.14, 6.366], [4.479, 6.776, 9.033], [0.34, 8.709, 14.356], [0.726, 1.425, 10.283], [4.22, 1.172, 8.686], [3.292, 0.27, 9.842], [7.399, 4.626, 5.429], [4.439, 8.884, 5.491], [8.222, 4.952, 7.876], [5.248, 6.187, 5.395], [5.506, 1.584, 9.546], [1.017, 6.368, 7.871], [5.783, 4.693, 5.812], [9.318, 7.638, 8.499], [10.269, 5.622, 12.782], [0.052, 4.665, 11.516], [2.972, 9.21, 11.874], [1.769, 3.242, 15.029], [10.097, 0.785, 12.5], [8.778, 4.847, 6.33], [5.907, 10.268, 11.377], [7.301, 9.563, 6.869], [8.658, 9.953, 6.09], [0.778, 3.288, 12.036], [4.779, 5.012, 12.604], [10.303, 7.266, 7.255], [4.839, 2.127, 12.07], [10.142, 0.188, 8.185], [4.367, 7.405, 7.56], [8.103, 3.058, 10.363], [7.586, 9.566, 8.472], [0.325, 8.695, 6.601], [10.347, 1.604, 8.953], [0.586, 2.57, 6.326], [9.119, 4.141, 10.968], [6.732, 8.081, 6.466], [9.564, 9.573, 10.431], [4.407, 8.144, 9.961], [8.273, 9.988, 21.492], [4.774, 7.265, 21.692], [1.274, 8.739, 23.077], [8.749, 3.766, 14.3], [3.016, 2.343, 23.501], [10.02, 0.903, 21.971], [4.767, 4.736, 21.495], [10.02, 6.152, 21.978], [7.392, 1.999, 11.377], [4.776, 8.738, 23.082], [2.884, 8.733, 19.407], [5.224, 8.462, 18.265], [6.522, 0.901, 21.978], [3.156, 5.972, 19.928], [6.52, 2.341, 23.506], [7.142, 4.561, 16.907], [10.024, 10.034, 23.444], [1.272, 7.264, 21.689], [6.351, 5.377, 14.843], [3.485, 7.151, 18.292], [1.27, 2.015, 21.685], [6.662, 3.341, 19.496], [8.268, 3.488, 23.082], [1.171, 9.835, 19.412], [1.144, 0.701, 17.857], [6.432, 5.848, 19.921], [4.585, 4.234, 16.276], [1.618, 9.707, 14.454], [1.268, 3.487, 23.078], [6.527, 10.034, 23.454], [3.59, 5.683, 15.294], [0.904, 3.093, 18.376], [3.023, 7.595, 23.501], [3.957, 10.801, 17.545], [4.777, 5.564, 17.775], [4.973, 4.367, 19.475], [7.016, 1.872, 17.975], [5.119, 6.66, 13.738], [10.02, 2.34, 23.502], [3.022, 6.152, 21.976], [8.273, 7.265, 21.69], [2.806, 1.972, 18.093], [1.417, 4.881, 19.267], [8.27, 2.018, 21.689], [7.329, 6.582, 16.323], [6.437, 0.524, 19.577], [3.026, 10.037, 23.453], [10.025, 7.592, 23.506], [0.886, 4.611, 15.138], [8.138, 4.94, 19.261], [4.779, 9.985, 21.496], [4.772, 2.014, 21.692], [8.025, 6.866, 18.134], [8.275, 8.738, 23.079], [6.521, 6.15, 21.98], [10.023, 5.516, 19.771], [1.866, 6.07, 17.758], [3.021, 0.901, 21.975], [6.511, 4.783, 23.456], [1.278, 9.986, 21.492], [-0.265, 8.658, 19.104], [4.768, 3.489, 23.081], [3.016, 0.824, 19.855], [10.16, 0.84, 19.918], [4.598, 10.025, 19.329], [8.262, 4.737, 21.498], [6.525, 7.591, 23.507], [1.268, 4.736, 21.495], [4.985, 9.57, 16.176], [10.013, 4.783, 23.452], [3.017, 4.786, 23.453], [8.924, 0.728, 17.607], [3.104, 3.526, 19.362], [7.466, 2.169, 15.941], [2.905, 10.145, 13.342], [5.478, 3.118, 14.676], [0.883, 7.251, 14.899], [6.066, 7.896, 12.621], [3.206, 8.188, 16.507], [6.572, 10.434, 16.948], [2.589, 7.151, 15.226], [9.623, 9.299, 15.194], [8.15, 9.194, 18.91], [0.765, 2.016, 15.073], [10.146, 1.807, 18.438], [2.799, 3.197, 16.343], [8.802, 3.031, 18.483], [7.234, 3.756, 15.219], [4.477, 3.416, 13.175], [9.326, 0.978, 15.211], [9.903, 5.164, 14.418], [8.948, 6.315, 15.276], [5.924, 7.819, 15.507], [2.866, 3.34, 13.823], [4.983, 2.813, 17.701]]}, "notes_on_the_results": {"known_limit": "Where our DFT code holds a lanthanide's 4f shell in the core, it uses pslibrary's PAW files with an added f projector. That projector was set by agreement with VASP, so a repeat in VASP isn't wholly independent. "}, "run_times": ["melt and quench of 2 cells with the learned potential PET-MAD, 64 runs (167 atoms): 2,065 to 4,726 s each on 4 vCPUs (AMD EPYC, Intel Xeon).", "r²SCAN relaxation in our DFT code, 127 runs (167 atoms): 105 to 1,175 s each on 16 vCPUs (AMD EPYC, Intel Xeon).", "HSE06 single point in our DFT code, 4 runs (167 atoms): 451 to 855 s each on 16 vCPUs (AMD EPYC)."]}